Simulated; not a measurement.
{"formula": "BaZn2(BO3)2", "space_group": "P2_12_12_1", "property": "spin–orbit splittings at the band edges", "method": {"name": "r²SCAN with spin–orbit coupling", "program": "dft", "known_error": "In our tests on 11 semiconductors with no atom heavier than tellurium, r²SCAN's split-off energies were typically 5% under the measured ones (in Carrier and Wei, arXiv:cond-mat/0403409), while its gaps are usually too narrow, and its spin splittings have had only one test against measurement (Sakano et al., arXiv:1205.3005)."}, "notes": ["The bands, and so the gap, were made self-consistent with spin–orbit coupling, with no atom moved.", "Coordinates of k are in the reciprocal axes of the conventional cell.", "The remaining notes are on the crystal's structure and ground state.", "The gap in r²SCAN is typically 20 to 30% too narrow, by our tests."], "structure": {"cell": {"a": 4.922, "b": 9.307, "c": 12.131}, "sites": [["Ba", "4a", 0.0306, 0.1047, 0.271], ["Zn", "4a", 0.0473, 0.1302, 0.6052], ["Zn", "4a", 0.0497, 0.3417, 0.0314], ["B", "4a", 0.0303, 0.166, 0.8337], ["B", "4a", 0.0598, 0.4105, 0.5067], ["O", "4a", 0.0372, 0.8342, 0.9054], ["O", "4a", 0.0867, 0.9386, 0.0861], ["O", "4a", 0.0997, 0.5932, 0.748], ["O", "4a", 0.1219, 0.7495, 0.5926], ["O", "4a", 0.1692, 0.5394, 0.0128], ["O", "4a", 0.1922, 0.8335, 0.3425]], "relaxed_in": "r²SCAN", "starting_structure": "a measured one from the Crystallography Open Database"}, "values": {"r²SCAN_gap_without_the_coupling_eV": 3.96, "r²SCAN_gap_with_the_coupling_eV": 3.95, "valence_top_at": "near k = (0.46, 0, 0)", "conduction_bottom_at": "Γ", "valence_spin_splitting_meV": 5, "valence_spin_splitting_coefficient_α_eV_Å": 0.06, "conduction_spin_splitting_meV": 0, "conduction_spin_splitting_coefficient_α_eV_Å": "under 0.05"}, "ground_state": {"method": "r²SCAN", "program": "dft", "energy_above_hull_meV_per_atom": 5, "magnetic_order": "none"}, "notes_on_the_results": {"notes": ["Without the coupling, neither edge is a threefold level that lies clear of the other bands, so no split-off energy is given.", "Spins at the valence edge: the band's two branches lie 4.8 meV apart. The edge lies 0.053 Å⁻¹ from the zone-boundary point k = (0.5, 0, 0), where time reversal makes them meet, and 2.7 meV higher than the band there. Near that point they part by 2αk, with a linear coefficient α of 0.06 eV Å along [1 0 0] and next to nothing across it. The spins keep mostly to one axis, along [1 0 0]. Their component along it makes up 100% of their squared length, with each direction of k weighted by its splitting squared. By the same measure, Rashba's pattern makes up 0%.", "Spins at the conduction edge: the band's two branches lie within 1 meV of each other. Near Γ they have no splitting that is linear in k, or one with a coefficient under 0.05 eV Å."]}, "run_times": {"this_property": ["r²SCAN+SOC single point with band energies (44 atoms, 16 k-points, with a search for the band edges over many further k-points): 3.8 min on 16 vCPUs (AMD EPYC)."]}}